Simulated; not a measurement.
{"formula": "Ag3(PF6)F2", "space_group": "C222", "property": "spin–orbit splittings at the band edges", "method": {"name": "r²SCAN with spin–orbit coupling", "program": "dft", "known_error": "In our tests on 11 semiconductors with no atom heavier than tellurium, r²SCAN's split-off energies were typically 5% under the measured ones (in Carrier and Wei, arXiv:cond-mat/0403409), while its gaps are usually too narrow, and its spin splittings have had only one test against measurement (Sakano et al., arXiv:1205.3005)."}, "notes": ["The bands, and so the gap, were made self-consistent with spin–orbit coupling, with no atom moved.", "Coordinates of k are in the reciprocal axes of the conventional cell.", "The remaining notes are on the crystal's structure and ground state.", "r²SCAN+rVV10 puts Cu's and Ag's filled d levels too high, so such a compound's gap is typically 1 to 2 eV too narrow, and can close."], "caution": "Some of these results are doubtful; see the notes after them.", "values": {"r²SCAN_gap_without_the_coupling_eV": 1.85, "r²SCAN_gap_with_the_coupling_eV": 1.8, "valence_top_at": "near k = (0.08, 0.03, 0)", "conduction_bottom_at": "Γ", "valence_spin_splitting_meV": 23, "valence_spin_splitting_coefficient_α_eV_Å": 0.12, "conduction_spin_splitting_meV": 0, "conduction_spin_splitting_coefficient_α_eV_Å": "under 0.05"}, "structure": {"cell": {"a": 5.476, "b": 7.433, "c": 8.818}, "sites": [["Ag", "2a", 0, 0, 0], ["Ag", "4k", 0.25, 0.25, 0.7929], ["P", "2d", 0, 0, 0.5], ["F", "4g", 0, 0.2865, 0], ["F", "4h", 0, 0.2149, 0.5], ["F", "8l", 0.2099, -0.0032, 0.6307]], "relaxed_in": "r²SCAN+rVV10", "starting_structure": "a calculated one from the Alexandria database"}, "ground_state": {"method": "r²SCAN+rVV10", "program": "dft", "energy_above_hull_meV_per_atom": 115, "magnetic_order": "none"}, "notes_on_the_results": {"notes": ["r²SCAN's gap with the coupling, 1.80 eV, is well under HSE06's with spin–orbit coupling, 3.19, which can make the spin splittings many times too large.", "Without the coupling, neither edge is a threefold level that lies clear of the other bands, so no split-off energy is given.", "Spins at the valence edge: the band's two branches lie 23 meV apart. The edge lies 0.099 Å⁻¹ from Γ, where time reversal makes them meet, and 4.5 meV higher than the band there. Near Γ they part by 2αk, with a linear coefficient α of 0.12 eV Å along [1 0 0] and next to nothing across it. The spins keep mostly to one axis, along [1 0 0]. Their component along it makes up 93% of their squared length, with each direction of k weighted by its splitting squared. Rashba's pattern makes up 0% of the spins' squared length, with the same weights.", "Spins at the conduction edge: the band's two branches lie within 1 meV of each other. Near Γ they have no splitting that is linear in k, or one with a coefficient under 0.05 eV Å. The fit gives about 0.009, which is too small to be resolved here.", "The remaining notes are on the crystal's structure and ground state.", "The crystal's relaxation moved far from the starting structure.", "The crystal's strongest bonds, judged by their lengths, formed layers before its relaxation, and now form a three-dimensional network."]}, "run_times": {"this_property": ["r²SCAN single point, 2 runs (12 atoms): 12 s (48 k-points) and 30 s (256 k-points) on 4 vCPUs (AMD EPYC).", "r²SCAN single point with band energies, 2 runs (12 atoms, 48 k-points): 13 s (bands at 18 k-points) and 24 s (bands at 80 k-points) on 4 vCPUs (AMD EPYC).", "r²SCAN+SOC single point with band energies (12 atoms, 48 k-points, with a search for the band edges over many further k-points): 34 s on 16 vCPUs (AMD EPYC).", "Together these used 14 vCPU-minutes."]}}